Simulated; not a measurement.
{"formula": "Al2SnO4", "space_group": "Ama2", "property": "band gap under pressure", "method": {"name": "r²SCAN, from cells of slightly less and more volume with the shape and atoms relaxed, at 0 K", "program": "dft", "known_error": "In our tests of r²SCAN on nine mostly stiff crystals without moments, the gap's dE/d ln V was on average 1.0 eV from the measured one and its dE/dP 7 meV per GPa, though a soft crystal's error per GPa can be many times that."}, "notes": ["The slopes leave out spin–orbit coupling, which can change them.", "The remaining notes are on the crystal's structure and ground state.", "The gap in r²SCAN is typically 20 to 30% too narrow, by our tests."], "caution": "Some of these results are doubtful; see the notes after them.", "structure": {"cell": {"a": 8.311, "b": 9.404, "c": 5.036}, "sites": [["Al", "8c", 0.0533, 0.1704, 0], ["Sn", "4b", 0.25, 0.051, 0.4803], ["O", "4a", 0, 0, 0.0947], ["O", "4b", 0.25, 0.1839, 0.1405], ["O", "8c", 0.0666, 0.1977, 0.6534]], "relaxed_in": "r²SCAN", "starting_structure": "a calculated one, made by putting other elements into a structure from the Materials Project or the Crystallography Open Database and relaxing it with the learned potential PET-OMat"}, "values": {"gap_slope_with_pressure_meV_per_GPa": null, "gap_slope_with_log_volume_eV": null, "least_direct_gap_slope_with_log_volume_eV": null, "hydrostatic_bulk_modulus_GPa": 64.7}, "ground_state": {"method": "r²SCAN", "program": "dft", "energy_above_hull_meV_per_atom": 82, "band_gap_eV": 4.06, "band_gap_with_spin_orbit_eV": 4.04, "magnetic_order": "none"}, "notes_on_the_results": {"notes": ["With 2% less and more volume (steps of 0.02 in ln V), and the shape and atoms relaxed, the pressure changes by +1.37 and −1.22 GPa, which is a bulk modulus of 64.7 GPa. Each 1% of volume changes a by 0.24%, b by 0.43% and c by 0.33%.", "The r²SCAN gap changes by −48 meV when squeezed and by −66 meV when stretched. Those make no single slope. The squeezed side alone gives a dE/d ln V of 2.38 eV and the stretched side −3.30, and neither counts as a result.", "The least direct gap changes by −53 meV when squeezed and by +44 meV when stretched. Those make no single slope. The squeezed side alone gives a dE/d ln V of 2.64 eV and the stretched side 2.22, and neither counts as a result."]}, "run_times": {"this_property": ["r²SCAN relaxation in a fixed cell, 6 runs (14 atoms, 240 k-points): from 11 s (3 steps) to 25 s (5 steps) on 16 vCPUs (AMD EPYC), summing to 1.9 min.", "r²SCAN single point with band energies, 3 runs (14 atoms, 48 k-points): from 16 s (bands at 44 k-points) to 17 s (bands at 43 k-points) on 4 vCPUs (AMD EPYC), summing to 49 s.", "Together these used 33 vCPU-minutes."]}}